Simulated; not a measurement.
{"formula": "Y4ScSe4", "space_group": "I4/m", "property": "relaxed structure and formation energy", "method": {"name": "r²SCAN", "program": "dft", "known_error": "On compounds other than oxides and halides in our tests, it missed measured formation enthalpies by 0.06 eV per atom and volumes by 1.6% on average. Its competing phases and elements may have used any of our builds. Put on one zero, their energies agreed within 0.13 meV per atom in nine of ten, but about one magnetic run in fifty ended in another state."}, "notes": ["A learned potential took the relaxation's first steps, and DFT finished it. No distortion of lower symmetry was looked for, except any that an order of spins or orbitals brings, so the crystal may be unstable against one.", "The hull is built from a list of measured and predicted phases of these elements, in the same method. Most of those were relaxed by a learned potential and then loosely by DFT, which in a few left the potential's cell as it was.", "In our tests the cohesive energies of 22 transition metals missed by 0.4 eV per atom on average, and a compound carries its elements' errors in proportion.", "The states at the Fermi level are averaged over about 0.1 eV.", "The formation energy is relative to hcp Y (ferromagnetic in r²SCAN, unlike the real metal; the moments lower that metal by about 40 meV per Y atom), hcp Sc (ferromagnetic in r²SCAN, unlike the real metal; the moments lower that metal by about 40 meV per Sc atom) and trigonal Se.", "Our list of phases has no other structure of this formula, so none was compared."], "caution": "Some of these results are doubtful; see the notes after them.", "values": {"formation_energy_eV_per_atom": -1.709, "energy_above_hull_meV_per_atom": 78, "cohesive_energy_eV_per_atom": 5.11, "band_gap_eV": 0.0, "states_at_fermi_level_per_eV_per_atom": 0.57, "unenhanced_sommerfeld_coefficient_mJ_per_K2_per_mol_of_atoms": 1.35, "density_g_per_cm3": 5.34, "volume_Å3_per_atom": 24.76, "magnetic_order": "antiferromagnetic", "kind_of_order_is_decided_in_this_method": true, "net_moment_μB_per_formula_unit": 0.0, "dimensions_of_bonding": 3, "is_polar": false, "nearest_neighbours_Å": {"Sc–Se": 2.72, "Y–Se": 2.85}, "neighbours": {"Y": "5 Se (3 at 2.85 and 2 at 2.87 Å) [YSe₅ square pyramid]", "Sc": "4 Se at 2.72 Å [ScSe₄ square]", "Se": "1 Sc at 2.72 Å and 5 Y (3 at 2.85 and 2 at 2.87 Å)"}, "shortest_distances_of_other_pairs_Å": {"Y–Y": 3.77, "Y–Sc": 3.92}, "lowest_mixture_of_other_formulas": [{"formula": "YSe", "space_group": "P6_3/mmc", "share_of_atoms": 0.889, "formation_energy_eV_per_atom": -2.01, "structure_is_from": "OQMD"}, {"formula": "Sc", "share_of_atoms": 0.111}], "energy_above_that_mixture_meV_per_atom": 78}, "structure": {"cell": {"a": 8.813, "c": 5.739}, "sites": [["Y", "8h", 0.2127, 0.4048, 0], ["Sc", "2a", 0, 0, 0], ["Se", "8h", 0.0919, 0.7048, 0]], "relaxed_in": "r²SCAN", "before_relaxation": {"source": "a calculated one from the Alexandria database", "space_group": "I4/m", "cell": {"a": 8.852, "c": 5.736}, "sites": [["Y", "8h", 0.2091, 0.4041, 0], ["Sc", "2a", 0, 0, 0], ["Se", "8h", 0.0927, 0.7063, 0]]}}, "notes_on_the_results": {"notes": ["Through its 5 Se, Y shares edges with 7 Y and 1 Sc, and corners with 6 Y (Y–Se–Y 83 to 177°) and 3 Sc. Through its 4 Se, Sc shares edges with 4 Y, and corners with 12 Y.", "The YSe in the mixture lies 3 meV per atom below a measured form, which is in space group Fm-3m (COD 1538958).", "DFT often gives a metal weak moments that the real one lacks, so this one's may not be real."]}, "run_times": {"relaxation_and_ground_state": ["The learned potential PET-MAD, first guess at the structure, which DFT may not use (9 atoms): 9 s on 4 vCPUs (AMD EPYC).", "r²SCAN single point, 7 runs (9 atoms): from 8 s (160 k-points, light settings) to 22 s (160 k-points, spin-polarised, light settings) on 4 vCPUs (AMD EPYC), summing to 87 s.", "r²SCAN single point, 6 runs (spin-polarised): from 15 s (9 atoms, 384 k-points) to 44 s (18 atoms, 192 k-points) on 16 vCPUs (AMD EPYC), summing to 2.7 min.", "r²SCAN relaxation, 6 runs (spin-polarised): from 16 s (9 atoms, 180 k-points, 6 steps) to 1.9 min (18 atoms, 192 k-points, 4 steps) on 16 vCPUs (AMD EPYC), summing to 4.0 min.", "r²SCAN single point (18 atoms, 192 k-points, spin-polarised): 19 min on 16 vCPUs (AMD EPYC).", "r²SCAN relaxation (18 atoms, 192 k-points, spin-polarised, 4 steps): 12 min on 32 vCPUs (AMD EPYC).", "r²SCAN single point with band energies (18 atoms, 192 k-points, bands at 183 k-points, spin-polarised): 1.7 min on 16 vCPUs (AMD EPYC).", "Together these used 14 vCPU-hours."]}}